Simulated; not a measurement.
{"formula": "Ac2MgRuO6", "space_group": "Fm-3m", "property": "effective masses", "method": {"name": "r²SCAN without spin–orbit coupling or phonons, as the bare bands' conductivity masses, averaged over each edge's carriers at 300 K", "program": "The DFT code and BoltzTraP2 26.3.1", "known_error": "We have no test on magnets, whose masses depend strongly on the functional."}, "notes": ["The distance to the next band is the least at one k-point, among the states within 0.1 eV of the edge.", "The masses are averaged over magnetic domains.", "A density-of-states mass is that of one band with both spins which would hold as many carriers.", "Spin–orbit coupling on its heavy atoms can change the masses markedly.", "The moments are held in their order, which a real crystal may have lost at 300 K. Another order, even of nearly the same energy, can halve or double a heavy mass.", "Coordinates of k are in the reciprocal axes of the conventional cell.", "The remaining notes are on the crystal's structure and ground state.", "The magnetic orders were compared without spin–orbit coupling, which is strong on Ru, and can change which is lowest.", "r²SCAN can choose the wrong magnetic order, or give one to a crystal that really has none."], "caution": "Some of these results are doubtful; see the notes after them.", "structure": {"cell": {"a": 7.978}, "sites": [["Mg", "4a", 0, 0, 0], ["Ac", "8c", 0.25, 0.25, 0.25], ["Ru", "4b", 0.5, 0.5, 0.5], ["O", "24e", 0.2522, 0, 0]], "relaxed_in": "r²SCAN", "starting_structure": "a calculated one from the Alexandria database"}, "values": {"electron_mass_mₑ": 2.6, "electron_density_of_states_mass_mₑ": 3.1, "effective_density_of_conduction_states_at_300_K_per_cm3": 1.4e+20, "conduction_bottom_at": "Γ", "distance_to_the_next_conduction_band_of_its_spin_eV": 0.0, "distance_to_the_conduction_bottom_of_the_other_spin_eV": 2.04, "hole_mass_mₑ": 2.7, "hole_density_of_states_mass_mₑ": 11, "effective_density_of_valence_states_at_300_K_per_cm3": 8.8e+20, "valence_top_at": "near k = (0.99, 0.5, 0.01)", "distance_to_the_next_valence_band_of_its_spin_eV": 2.29, "distance_to_the_valence_top_of_the_other_spin_eV": 0.48}, "ground_state": {"method": "r²SCAN", "program": "dft", "energy_above_hull_meV_per_atom": 0, "magnetic_order": "ferromagnetic"}, "notes_on_the_results": {"notes": ["Two bands of one spin meet at the conduction bottom, to within 5 meV.", "The gap of these bands, 0.22 eV, is well under HSE06's, 1.65, but HSE06 can overstate the gaps of such compounds, so either may be the nearer.", "The real crystal may be a metal, without these band edges.", "The remaining notes are on the crystal's structure and ground state.", "A distortion to a lower symmetry strains the crystal by up to 1.1% and shifts atoms by up to 0.02 Å, which is averaged out in the structure that is given.", "Without a U, the gap in r²SCAN of a compound with moments on an open d shell can be several times too narrow."]}, "run_times": {"this_property": ["r²SCAN single point with band energies, 6 runs (10 atoms, 7×7×7 k-mesh, spin-polarised): from 8 s (bands at 49 k-points) to 36 s (bands at 289 k-points) on 16 vCPUs, summing to 2.3 min.", "r²SCAN single point with band energies (10 atoms, 7×7×7 k-mesh, bands at 1 k-point, spin-polarised): 66 s on 4 vCPUs (Intel Xeon).", "BoltzTraP2, band interpolation and Boltzmann transport (10 atoms, 4 bands, 632 irreducible k-points): 27 s on 4 vCPUs (AMD EPYC).", "Together these used 43 vCPU-minutes."]}}